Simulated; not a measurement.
{"formula": "Fe2Rh5ZnB2", "space_group": "P4/mbm", "property": "Bader charges", "method": {"name": "r²SCAN, with Bader's analysis of the density", "program": "our DFT code", "known_error": "In our tests on over 100 crystals, our DFT code's and VASP's mean charges of an element differed by 0.01 e in the median, and by about 0.3 e at most, in perchlorates, where our DFT code's match a calculation with all the electrons."}, "notes": ["Sites are numbered by element in the order of the structure's list, and are given only where an element's atoms differ by 0.05 e or more.", "A Bader charge is not an oxidation state: in a salt it's usually smaller, and in an alloy it also counts how the atoms share the space.", "Our own script averages the atoms' charges, and gives any maximum of the density on a bond between two like atoms of a non-metal or metalloid to those atoms.", "Electrons between the atoms, as in an electride, count as an atom's unless the density has a maximum there.", "The remaining notes are on the crystal's structure and ground state.", "r²SCAN puts the magnetic metals Cr, Fe and Co too low in energy beside many of their compounds, so one that has been made can seem unstable, most of all where that element is among its competing phases.", "r²SCAN can give a metal moments that are too large, or that the real one lacks, and can choose the wrong order."], "values": {"mean_charges_e": {"Fe": 0.84, "Rh": -0.44, "Zn": 0.34, "B": 0.1}, "charges_of_unlike_sites_e": {"Rh1": -0.38, "Rh2": -0.46}, "mean_basin_volumes_Å3": {"Fe": 10.9, "Rh": 15.3, "Zn": 10.5, "B": 6.4}}, "structure": {"cell": {"a": 9.214, "c": 2.871}, "sites": [["Fe", "4g", 0.1771, 0.6771, 0], ["Rh", "2c", 0, 0.5, 0.5], ["Rh", "8j", 0.0719, 0.2147, 0.5], ["Zn", "2a", 0, 0, 0], ["B", "4g", 0.3716, 0.8716, 0]], "relaxed_in": "r²SCAN", "starting_structure": "a calculated one from the Alexandria database"}, "ground_state": {"method": "r²SCAN", "program": "our DFT code", "energy_above_hull_meV_per_atom": 30, "magnetic_order": "ferromagnetic"}, "run_times": {"this_property": ["Our DFT code, r²SCAN single point with Bader charges (20 atoms, 352 k-points, spin-polarised): 55 s on 16 vCPUs (Intel Xeon)."]}}